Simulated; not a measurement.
{"formula": "ZnSnP2O7", "space_group": "P-1", "property": "Mössbauer parameters", "of": {"nucleus": "119Sn"}, "method": {"name": "r²SCAN", "program": "dft", "known_error": "In our tests its isomer shifts missed 27 measured ones by 0.12 mm/s on average, and its splittings were typically a quarter off, and too large for tin(II)."}, "notes": ["The parameters are for atoms at rest. Velocities are for the γ ray of 23.87 keV. The splitting has the sign of eQVzz, for the excited level's tabulated quadrupole moment Q of −132 mb (Stone, IAEA, INDC(NDS)-0833, 2021).", "The isomer shift is against CaSnO₃ or SnO₂, from the density at the nucleus by a straight line that is fitted to the measured shifts of 27 sites. How well it ranks similar crystals hasn't been tested.", "Spin–orbit coupling is left out, which can move the gradients at and beside Sn. In our tests it moved some heavy elements' by next to nothing, and Bi's in Bi₂Se₃ by over half.", "The remaining notes are on the crystal's structure and ground state.", "The gap in r²SCAN is typically 20 to 30% too narrow, by our tests."], "caution": "The crystal's structure or ground state is in some doubt; see the notes after the results.", "values": {"sites": {"Sn": {"isomer_shift_mm_per_s": 3.77, "quadrupole_splitting_mm_per_s": 1.55, "Vzz_1e21_V_per_m2": -17.7, "asymmetry": 0.6, "Vzz_axis": "at 50° to its shortest bond (to O)"}}}, "structure": {"cell": {"a": 6.816, "b": 6.854, "c": 7.269, "alpha": 70.4, "beta": 85.64, "gamma": 73.87}, "sites": [["Zn", "2i", 0.2106, 0.4609, 0.0798], ["Sn", "2i", 0.268, 0.7786, 0.4065], ["P", "2i", 0.1834, 0.3092, 0.7083], ["P", "2i", 0.3653, 0.8359, 0.8269], ["O", "2i", 0.033, 0.28, 0.5862], ["O", "2i", 0.0809, 0.4106, 0.8653], ["O", "2i", 0.2146, 0.834, 0.6846], ["O", "2i", 0.318, 0.0767, 0.8363], ["O", "2i", 0.3329, 0.4303, 0.5905], ["O", "2i", 0.3338, 0.6959, 0.0335], ["O", "2i", 0.413, 0.2179, 0.2352]], "relaxed_in": "r²SCAN", "starting_structure": "a calculated one from the Materials Project"}, "ground_state": {"method": "r²SCAN", "program": "dft", "energy_above_hull_meV_per_atom": 39, "magnetic_order": "none"}, "notes_on_the_results": {"notes": ["By Löwdin's projections, Sn's valence shell holds 1.83 s and 1.15 p electrons, of which the p orbital along the axis of Vzz holds 0.51 electrons, and the two across it 0.32 each on average. These counts move charge from anions to cations, so they compare only between sites with like neighbours, and to about 0.03 electron. In our tests an imbalance of under 0.2 electron followed the gradient poorly. In a few test crystals an s electron was worth about +3.6 mm/s of shift, and a p electron −0.4.", "The remaining notes are on the crystal's structure and ground state.", "Another structure of this formula, one from the Materials Project in space group P2_1/c, lies 7 meV per atom below the crystal."]}, "run_times": {"this_property": ["r²SCAN single point with electric field gradients (22 atoms, 140 k-points): 15 s on 16 vCPUs (AMD EPYC).", "r²SCAN single point (22 atoms, 140 k-points): 20 s on 16 vCPUs (AMD EPYC).", "Together these used 9.3 vCPU-minutes."]}}